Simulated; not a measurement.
{"formula": "NiSn2Te2F2", "space_group": "P-4m2", "property": "magnetic ground state among collinear orders", "method": {"name": "r²SCAN", "program": "dft", "known_error": "On metals of V to Ni other than oxides and halides in our tests, it told rightly whether a magnet has a net moment or is an antiferromagnet in 82 of 96, made strong magnets' net moments 14% too large on average, and gave moments to 13 of 22 that have no magnetic order. Its competing phases and elements may have used any of our builds. Put on one zero, their energies agreed within 0.13 meV per atom in nine of ten, but about one magnetic run in fifty ended in another state."}, "notes": ["The values leave out spin–orbit coupling."], "structure": {"cell": {"a": 4.012, "c": 9.201}, "sites": [["Ni", "1a", 0, 0, 0], ["Sn", "2g", 0, 0.5, 0.3365], ["Te", "2g", 0, 0.5, 0.8416], ["F", "1c", 0.5, 0.5, 0.5], ["F", "1d", 0, 0, 0.5]], "relaxed_in": "r²SCAN", "starting_structure": "a calculated one from the Open Quantum Materials Database"}, "values": {"magnetic_order": "none", "kind_of_order_is_decided_in_this_method": true, "net_moment_μB_per_formula_unit": 0.0}, "ground_state": {"method": "r²SCAN", "program": "dft", "energy_above_hull_meV_per_atom": 209}, "notes_on_the_results": {"notes": ["No lower state came from starting with parallel or opposed spins. The first, coarse run had moments, which died in the relaxation."]}}